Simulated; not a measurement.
{"formula": "SrMoO4", "space_group": "I4_1/a", "property": "vacancy", "of": {"defect": "Mo vacancy", "charge": 0}, "method": {"name": "r²SCAN supercell, relaxed in a fixed cell", "program": "dft", "known_error": "In 25 pure metals the vacancy's energy was 0.3 eV from the measured one on average and up to 1.1 eV off, and five vacancies other than O's in compounds with a gap were 0.2 to 1.1 eV too low; no alloy or metallic compound was checked, and of magnetic compounds only two oxides, whose O vacancies were 0.3 and 0.9 eV too high."}, "notes": ["It is in a supercell of 60 atoms that repeats every 10.4 Å.", "In the compound the chemical potential of Mo is at most its element's, and wherever it is lower, the vacancy costs less by as much.", "Only the neutral defect was calculated, though in a crystal with a gap a charged one may cost less.", "The remaining notes are on the crystal's structure and ground state.", "In a wide-gap oxide of Ti, V, Nb, Ta, Mo or W, the gap in r²SCAN is typically 0 to 15% below the measured edge of absorption, by our tests."], "caution": "Some of these results are doubtful; see the notes after them.", "structure": {"origin_choice": 2, "cell": {"a": 5.411, "c": 11.984}, "sites": [["Sr", "4a", 0, 0.25, 0.125], ["Mo", "4b", 0, 0.25, 0.625], ["O", "16f", 0.1379, 0.0137, 0.7065]], "relaxed_in": "r²SCAN", "starting_structure": "a measured one from the Crystallography Open Database"}, "values": {"formation_energy_with_its_atom_put_in_its_element_eV": 12.76, "element_as": "bcc Mo (space group Im-3m)", "change_of_net_moment_muB": 0.0}, "ground_state": {"method": "r²SCAN", "program": "dft", "energy_above_hull_meV_per_atom": 0, "magnetic_order": "none"}, "notes_on_the_results": {"notes": ["With no atom moved, it would take 23.01 eV in a run without spin, and perhaps far less with spin.", "Relaxing moves the nearest atoms: 4 O by between 1.04 Å inwards and 0.08 Å outwards. That counts only the distance from the site, and the whole move is up to 1.58 Å. The distances that shorten by 0.4 Å or more, to under 3.6 Å, are 3 O–O from 2.90 to 1.43 Å, 2 O–Sr from 4.55 to 3.38 Å, 2 O–Sr from 4.61 to 3.48 Å and 2 O–O from 2.86 to 2.36 Å.", "The crystal's gap in r²SCAN is 4.16 eV, and the vacancy leaves 2.0 electrons in it, about 1.2 eV above the valence band, and 4.0 electrons in it, about 2.0 eV above the valence band. Further filled levels lie up to about 0.3 eV above the valence band.", "One Sr lies 6.8 Å away, about as far as the supercell reaches, yet its bond to one O, which is 4.2 Å from the defect, goes from 2.61 to 2.81 Å. So the distortion may be that of the defect and its copies together, and a lone one's may differ. A learned potential (PET-OMat) gave DFT its first guess. It also pushed the atoms around this vacancy to look for other minima, and the lowest that it reached in that way led DFT to a higher form. Four further starting structures for DFT had a new bond or two between the vacancy's anions. One of those gave the lowest form. Also relaxed: the same site from a pushed guess, 0.12 eV higher (its largest move is O's 2.08 Å, its shortest new contact is O–O at 1.33 Å and its highest filled level lies about 1.1 eV above the valence band); the same site from a starting structure with bonded anions, 0.28 eV higher (its largest move is O's 2.54 Å, its shortest new contact is O–O at 1.32 Å and its highest filled level lies about 2.5 eV above the valence band); the same site from a starting structure with bonded anions, 0.34 eV higher (its largest move is O's 1.00 Å, its shortest new contact is O–O at 1.32 Å and its highest filled level lies about 2.5 eV above the valence band); the same site from the undistorted crystal, 4.70 eV higher.", "The remaining notes are on the crystal's structure and ground state.", "Learned potentials relaxed some other structures of this formula and put them higher, and DFT didn't calculate them, so one may still be lower."]}, "run_times": {"this_property": ["The learned potential PET-OMat, relaxations of a supercell with a vacancy (59 atoms, 1 defect position): 66 s on 16 vCPUs (AMD EPYC).", "r²SCAN relaxation in a fixed cell, 10 runs (2×2×2 k-mesh): from 25 s (59 atoms, spin-polarised, 4 steps) to 96 s (59 atoms, 23 steps) on 16 vCPUs (AMD EPYC), summing to 8.1 min.", "r²SCAN single point, 18 runs (59 atoms): from 17 s (2×2×2 k-mesh, spin-polarised) to 91 s (3×3×3 k-mesh, spin-polarised) on 16 vCPUs (AMD EPYC), summing to 10 min.", "r²SCAN single point, 3 runs: from 8 s (12 atoms, 40 k-points) to 32 s (59 atoms, 2×2×2 k-mesh) on 4 vCPUs (AMD EPYC), summing to 48 s.", "Together these used 5.2 vCPU-hours.", "Its runs, timed or not, include those on the perfect crystal, but not any shared ones behind its element's energy."]}}